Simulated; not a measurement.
{"formula": "HfV2O6", "space_group": "Cm", "property": "magnetic ground state among collinear orders", "method": {"name": "r²SCAN+U (U = 1 eV on V)", "program": "dft", "known_error": "On oxides and halides with a U in our tests, it told rightly whether a magnet has a net moment or is an antiferromagnet in 158 of 184, missed measured ordered moments by 0.3 μB on average, and gave an order to 10 of 11 that really have none. Its competing phases and elements may have used one too. Put on one zero, their energies agreed within 0.13 meV per atom in nine of ten, but about one magnetic run in fifty ended in another state."}, "notes": ["The moments are spins alone, and a site's is that within a sphere whose radius is about 0.4 of its atom's shortest bond.", "A label such as V1 counts that element's sites, in the structure's order.", "The values with spin–orbit coupling rest on a further run, with no atom moved and the spins started along c. All the others leave it out.", "A U can give moments to a compound with one d electron that really has none, as it does the metal SrVO₃, and VO₂, whose ions really pair."], "caution": "Some of these results are doubtful; see the notes after them.", "values": {"magnetic_order": "antiferromagnetic", "kind_of_order_is_decided_in_this_method": true, "net_moment_μB_per_formula_unit": 0.0, "site_moments_μB": {"V1": [0.75, -0.75], "V2": [0.76, -0.76], "O1": [0.04, -0.04], "O6": [0.05, -0.05]}, "with_spin_orbit": {"sizes_of_spin_moments_μB": {"V": 0.75}}, "without_it_on_the_same_k_points": {"sizes_of_spin_moments_μB": {"V": 0.75}}, "list_of_orders": [{"order": "spins opposed in none of the V1–V2 pairs at 3.09 Å, none at 3.13 Å, none of the V1–V1 pairs at 3.63 Å, none of the V2–V2 pairs at 3.63 Å, half of the V1–V2 pairs at 4.77 Å and all at 5.79 Å", "energy_meV_per_magnetic_atom": -0.3}, {"order": "parallel spins", "energy_meV_per_magnetic_atom": 0}, {"order": "the ground state's order (spins opposed in none of the V1–V2 pairs at 3.09 Å, half at 3.13 Å, all of the V1–V1 pairs at 3.63 Å, all of the V2–V2 pairs at 3.63 Å, 3/4 of the V1–V2 pairs at 4.77 Å and none at 5.79 Å)", "energy_meV_per_magnetic_atom": 0.4}]}, "structure": {"cell": {"a": 9.669, "b": 3.629, "c": 6.523, "beta": 118.2}, "sites": [["Hf", "2a", 0, 0, 0], ["V", "2a", 0.163, 0, 0.608], ["V", "2a", 0.7994, 0, 0.3558], ["O", "2a", 0.0107, 0, 0.6846], ["O", "2a", 0.2335, 0, 0.3482], ["O", "2a", 0.3464, 0, 0.8814], ["O", "2a", 0.6282, 0, 0.0634], ["O", "2a", 0.7077, 0, 0.5732], ["O", "2a", 0.9496, 0, 0.2752]], "relaxed_in": "r²SCAN+U (U = 1 eV on V)", "starting_structure": "a calculated one from the Alexandria database"}, "ground_state": {"method": "r²SCAN+U", "program": "dft", "energy_above_hull_meV_per_atom": 70}, "notes_on_the_results": {"notes": ["By their coarse meshes of k-points, the list's energies can be several meV off.", "Another structure of this formula, one from Alexandria in space group C2/m, lies 13 meV per atom below the crystal.", "Spins are parallel out to 3.10 Å, and opposed in half of the V1–V2 pairs at 3.13 Å and in all of the V1–V1 pairs at 3.63 Å. The spins form alternating (1 1 −1) layers, 3.2 Å apart. The pairs that O bridges at over 140° are V–O–V at 3.63 Å (143 to 145°), all opposed.", "This is the lowest state found from 14 collinear starts. The list's distances and energies, per V, are from rougher runs with fewer k-points, on the structure relaxed from parallel spins. With the two compared states relaxed and with the full k-points, this state lies 2.7 meV per V below parallel spins. The order that is lowest in the list has no final run to set against this one, so the pattern of the opposed spins is in doubt. The list leaves out further states, from +1.0 up.", "The electrons with a U may settle in several states, and this is the lowest that a search found in this cell."]}}